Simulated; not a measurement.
{"formula": "Sc4IrPd2Sn", "space_group": "R-3m", "property": "Mössbauer parameters", "of": {"nucleus": "119Sn"}, "method": {"name": "r²SCAN", "program": "dft", "known_error": "In our tests its isomer shifts missed 27 measured ones by 0.12 mm/s on average, and its splittings were typically a quarter off, and too large for tin(II)."}, "notes": ["The parameters are for atoms at rest. Velocities are for the γ ray of 23.87 keV. The splitting has the sign of eQVzz, for the excited level's tabulated quadrupole moment Q of −132 mb (Stone, IAEA, INDC(NDS)-0833, 2021).", "The isomer shift is against CaSnO₃ or SnO₂, from the density at the nucleus by a straight line that is fitted to the measured shifts of 27 sites. How well it ranks similar crystals hasn't been tested.", "Spin–orbit coupling is left out, which can move the gradients at and beside Ir and Sn. In our tests it moved some heavy elements' by next to nothing, and Bi's in Bi₂Se₃ by over half."], "structure": {"cell": {"a": 4.718, "c": 23.248}, "sites": [["Sc", "6c", 0, 0, 0.1154], ["Sc", "6c", 0, 0, 0.3678], ["Ir", "3a", 0, 0, 0], ["Pd", "6c", 0, 0, 0.2433], ["Sn", "3b", 0, 0, 0.5]], "relaxed_in": "r²SCAN", "starting_structure": "a calculated one from the Alexandria database"}, "values": {"sites": {"Sn": {"isomer_shift_mm_per_s": 1.83, "quadrupole_splitting_mm_per_s": 0.23, "Vzz_1e21_V_per_m2": -2.81, "asymmetry": 0, "Vzz_axis": "along c (towards a neighbouring Sc)"}}}, "ground_state": {"method": "r²SCAN", "program": "dft", "energy_above_hull_meV_per_atom": 34, "magnetic_order": "none"}, "notes_on_the_results": {"notes": ["By Löwdin's projections, Sn's valence shell holds 1.43 s and 3.43 p electrons, of which the p orbital along the axis of Vzz holds 1.16 electrons, and the two across it 1.13 each on average. These counts move charge from anions to cations, so they compare only between sites with like neighbours, and to about 0.03 electron. In our tests an imbalance of under 0.2 electron followed the gradient poorly. In a few test crystals an s electron was worth about +3.6 mm/s of shift, and a p electron −0.4."]}, "run_times": {"this_property": ["r²SCAN single point with electric field gradients, 2 runs (8 atoms): 10 s (1,372 k-points) and 16 s (2,916 k-points) on 16 vCPUs (AMD EPYC).", "r²SCAN single point (8 atoms, 784 k-points): 27 s on 4 vCPUs (AMD EPYC).", "Together these used 8.7 vCPU-minutes."]}}